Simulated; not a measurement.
{"fragment": "Al(CH3)2", "formula": "AlC2H6", "covered_by": "CO*, 8 in the cell, or 8.5 a nm²", "face": "NiAl(110)", "about": "Part of a network of reactions for the thermal atomic layer deposition of NiAl on itself. The slab was cut from the crystal at rev-vdW-DF2's lattice (a = 2.881 Å), and is 6.2 Å thick, with its lowest 50% of atoms held and Al and Ni outermost. In rev-vdW-DF2 it had the lowest surface energy of 8 endings of 5 low-index faces that aren't polar, each in its smallest cell, at chemical potentials midway between those of the film's equilibria with its two neighbouring solids. In rev-vdW-DF2's tests of this slab with Cl, CO and an adatom, a finer k-mesh than the energies' moved an energy of adsorption by up to 0.02 eV (1.2%), a wider cell (where the site was the same) by 0.01 eV (1.1%), and more held layers by 0.04 eV (2.9%), where the percentages are of those energies' mean size.", "method": "Plane-wave PAW DFT in our DFT code. rev-vdW-DF2 made the structures and vibrations, from starts that learned potentials proposed, and r²SCAN+rVV10, optB88-vdW and RPBE are single points on those structures. optB88-vdW is close kin to rev-vdW-DF2, so their agreement shows little. RPBE has no dispersion, so it binds large fragments too weakly, to the slab and to each other. A star marks what is adsorbed. Energies are electronic, with no zero-point energy unless they say so. PET-MAD ran with D3 dispersion. The slab is Al32Ni32, with its lowest 32 atoms held, in a cell of 0.94 nm² by 25 Å, with a dipole correction. Its k-mesh is 2×2 shifted for structures and 3×3 for energies, which are extrapolated from a Gaussian smearing of 0.2 eV. Each energy had a search for lower electronic states. rev-vdW-DF2's also tested for a magnet, and the other methods have spin only where it found one. In a bond or a structure the slab's atoms are marked (s) and the layer's (l), and z is from the slab's highest atom under the layer alone. Atoms count as bonded within 1.22 times the sum of their covalent radii plus 0.1 Å, and hollows of different stacking aren't told apart. Wavenumbers are with the slab held still, so by the reduced mass the stretch of a bond to one of its atoms is too low, by up to about half where that atom is much the lighter. The layer is held still too, so the stretch of a heavy atom's bond to one of its light atoms can be several times too low. The layer's copies are spectators, and whatever the equation names is added to them. Every structure has that same count, which stay whole on the slab but are arranged anew, and its energy is taken against the layer alone, as its own search arranged it, which needn't be the lowest way. What is added can squeeze the spectators into the rest of a small cell, which can cost more than on a wide face at this coverage. Only a metal atom that is added, bare or in a complex, may bond to spectators, and not if one of its ligands is their like. Any other bond to one counts as another species, and so as another step. Whether such a layer would form, or last at a process's temperature, isn't tested here.", "the_layer_alone_in_rev-vdW-DF2": {"copies_by_their_bonds": {"C to 1 Ni": 8}}, "known_errors": ["Against 9 binding energies of H, O and small molecules on Ru, Rh and Ir, derived from measurements, the mean absolute error was 0.33 eV (29% of the mean size) in rev-vdW-DF2, 0.49 (43%) in r²SCAN+rVV10, 0.33 (29%) in optB88-vdW and 0.29 (25%) in RPBE. In rev-vdW-DF2, all of them were too strong. RPBE's error is mostly that of NH₃ and two alkanes, which it binds too weakly or not at all. In rev-vdW-DF2, 7 differences between them of over 0.2 eV (0.61 on average) were 25% off, and 100% had the right sign. So rev-vdW-DF2 missed our pass mark (0.2 eV and 25%, with differences under 50% off and 85% right in sign). Trends between faces are barely tested. No measured case had a halogen, a precursor or a large ligand, or was on Mo or a compound.", "In all 26 whole reactions that were checked against tabulated enthalpies (of metal halides, carbonyls and RuO₄), all four methods put the way from the gaseous precursor to the film too far uphill, by a mean 1.6 to 1.9 eV a molecule (47% to 57% of the mean size). Their spread doesn't show this error, and how it's shared among the steps is unknown.", "That check is of clean faces. Among spectators only two values were checked, water's binding among O on Ru and CO's barrier to burning among O on Rh (with 0.44 of a layer, against the measured 0.5), and the mean absolute error was 0.18 eV (20% of the mean size) in rev-vdW-DF2, 0.33 (37%) in r²SCAN+rVV10, 0.18 (21%) in optB88-vdW and 0.27 (30%) in RPBE. These are too few for a pass.", "A lower arrangement may exist. A fragment that is no step's reactant has seldom had such a start.", "Of 161 random states and tops on covered faces, a search twice as long from another seed found one lower by over 0.1 eV for 29 (18%), by 1.12 eV at most, and only a higher one for 25. It found one for 1 of the 2 that had none.", "In 14 random cases with no spin in the narrower cells, VASP's r²SCAN+rVV10 gave the saddles' heights over their two ends within 0.008 eV of this program's on average (1.0% of their mean size), and 0.04 eV at worst."], "search": "The learned potential PET-MAD relaxed 72 starts, and then 32 changes to the lowest. Some were set aside, as two spectators came within bonding distance (1 start). Another learned potential relaxed the lowest again. DFT relaxed 6 of the proposed structures.", "reaction": "Al(solid) + 2 CH4(g) → Al(CH3)2* + H2(g)", "its_energy_eV": {"covered": {"rev-vdW-DF2": 0.5, "r²SCAN+rVV10": 0.57, "optB88-vdW": 0.19, "RPBE": 1.46, "range": "1.27 eV, 187% of their mean size (0.38 eV without RPBE)", "signs": "agree"}, "clean": {"rev-vdW-DF2": 0.21, "r²SCAN+rVV10": 0.18, "optB88-vdW": 0.07, "RPBE": 0.82}}, "rise_from_the_clean_face_eV": {"rev-vdW-DF2": 0.29, "r²SCAN+rVV10": 0.4, "optB88-vdW": 0.12, "RPBE": 0.64, "range": "0.52 eV, 143% of their mean size (0.28 eV without RPBE)", "signs": "agree"}, "in_rev-vdW-DF2": {"bonded": "it lies clear of the slab; Al to a spectator's O (×2)", "bonded_on_the_clean_face": "Al to 2 Al and 2 Ni", "bonds_to_the_slab_Å": "none, and the nearest contact is 3.28 Å", "own_bonds_Å": {"Al1–C2": 1.94, "C2–H3": 1.1, "C2–H4": 1.1, "C2–H5": 1.1, "Al1–C6": 1.95, "C6–H7": 1.1, "C6–H8": 1.1, "C6–H9": 1.1}, "bader_charge_e": 0.93, "bader_charges_e": {"Al1": 2.36, "C2": -0.74, "H3": 0.02, "H4": 0.01, "H5": 0.0, "C6": -0.72, "H7": -0.03, "H8": 0.02, "H9": 0.01}, "work_function_eV": {"the_layer_alone": 5.56, "with_it": 4.98}, "wavenumbers_cm-1": "55 73 89 109 125 140 163 209 319 571 603 616 680 714 721 1189 1201 1396 1398 1405 1406 2921 2940 2990 3007 3011 3014", "to_the_nearest_spectators_Å": ["Al1–O(l) 1.84", "Al1–O(l) 2.03", "H3–O(l) 2.94"], "structure_Å": "Al1 0.00 0.00 3.93; C2 0.77 -1.07 5.35; H3 1.20 -2.00 4.97; H4 1.57 -0.53 5.87; H5 0.02 -1.34 6.11; C6 -1.14 1.58 3.97; H7 -1.32 1.96 2.95; H8 -0.69 2.40 4.55; H9 -2.13 1.36 4.42; O(l) 1.17 0.06 2.51; O(l) -1.16 -1.28 2.86; O(l) 1.76 -4.04 2.92"}, "notes": ["Al(CH3)2* is bound differently on the clean face (Al to 2 Al and 2 Ni), so the two faces' values are of unlike states."], "run_times": ["a search for a fragment's layers with the learned potential PET-MAD (104 atoms): 2,151 s on 16 vCPUs (AMD EPYC).", "anneals by molecular dynamics, and relaxations with a learned potential, and not DFT (80 atoms): 96 s on one shared H100.", "relaxations with a learned potential, and not DFT, 2 runs (80 to 89 atoms): 1 to 2 s each on one shared H100.", "rev-vdW-DF2 relaxation of a slab in our DFT code, 11 runs (80 to 89 atoms): 91 to 796 s each on 16 vCPUs (AMD EPYC, Intel Xeon).", "rev-vdW-DF2 single point on a slab in our DFT code, with a search for lower electronic states, 4 runs (80 to 89 atoms): 23 to 725 s each on 16 vCPUs (AMD EPYC, Intel Xeon).", "a search for a fragment's poses with the learned potential PET-MAD (73 atoms): 445 s on 16 vCPUs (AMD EPYC).", "a search for a fragment's poses among spectators with the learned potential PET-MAD (89 atoms): 304 s on 16 vCPUs (AMD EPYC).", "r²SCAN+rVV10 single point on a slab in our DFT code, with a search for lower electronic states, 2 runs (80 to 89 atoms): 110 to 148 s each on 16 vCPUs (AMD EPYC).", "optB88-vdW single point on a slab in our DFT code, with a search for lower electronic states, 2 runs (80 to 89 atoms): 31 to 41 s each on 16 vCPUs (AMD EPYC).", "RPBE single point on a slab in our DFT code, with a search for lower electronic states, 2 runs (80 to 89 atoms): 24 to 49 s each on 16 vCPUs (AMD EPYC, Intel Xeon).", "rev-vdW-DF2 force constants of an adsorbate by finite differences in our DFT code, 2 runs (89 atoms): 254 to 1,032 s each on 16 vCPUs (AMD EPYC, Intel Xeon)."]}